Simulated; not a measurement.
{"formula": "CrGeWO6", "space_group": "P4_2nm", "property": "Bader charges", "method": {"name": "r²SCAN+U (U = 1 eV on Cr and 3 eV on W), with Bader's analysis of the density", "program": "our DFT code", "known_error": "In our tests on over 100 crystals, our DFT code's and VASP's mean charges of an element differed by 0.01 e in the median, and by about 0.3 e at most, in perchlorates, where our DFT code's match a calculation with all the electrons."}, "notes": ["A Bader charge is not an oxidation state: in a salt it's usually smaller, and in an alloy it also counts how the atoms share the space.", "Our own script averages the atoms' charges, and gives any maximum of the density on a bond between two like atoms of a non-metal or metalloid to those atoms.", "The values leave out spin–orbit coupling.", "The remaining notes are on the crystal's structure and ground state.", "The gap in r²SCAN+U may be too narrow, but a U on Mo or W can also open a gap in a crystal that is really a metal.", "The magnetic orders were compared without spin–orbit coupling, which is strong on W, and can change which is lowest.", "r²SCAN+U can choose the wrong magnetic order, or give one to a crystal that really has none."], "structure": {"cell": {"a": 4.509, "c": 9.015}, "sites": [["Cr", "2a", 0, 0, 0], ["Ge", "2a", 0, 0, 0.3355], ["W", "2a", 0, 0, 0.6686], ["O", "4c", 0.1912, 0.1912, 0.4971], ["O", "4c", 0.1955, 0.1955, 0.1752], ["O", "4c", 0.204, 0.204, 0.8361]], "relaxed_in": "r²SCAN+U (U = 1 eV on Cr and 3 eV on W)", "starting_structure": "a calculated one from the Alexandria database"}, "values": {"mean_charges_e": {"Cr": 1.93, "Ge": 2.56, "W": 2.93, "O": -1.24}, "mean_basin_volumes_Å3": {"Cr": 7.7, "Ge": 6.1, "W": 9.6, "O": 11.4}}, "ground_state": {"method": "r²SCAN+U", "program": "our DFT code", "energy_above_hull_meV_per_atom": 0, "magnetic_order": "antiferromagnetic"}, "run_times": {"this_property": ["Our DFT code, r²SCAN+U single point with Bader charges (18 atoms, 192 k-points, spin-polarised): 35 s on 16 vCPUs (AMD EPYC)."]}}